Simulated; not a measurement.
{"formula": "ZrNi5", "space_group": "F-43m", "property": "sound speeds, the Debye temperature, and rough estimates of the thermal conductivity", "method": {"name": "Christoffel's equation for sound, starting from the crystal as relaxed in revPBE+D3", "program": "dft", "run_in": "revPBE+D3", "by_quantity": ["Debye temperature, longitudinal speed of sound, transverse speed of sound: revPBE+D3, from the elastic constants"], "in_general": "The elastic constants, from strained cells in the ground state's own method, give the speeds and the Debye temperature. Cahill's model gives the conductivity of a glass, and Slack's formula a rough one for the crystal, with no scattering calculated and the anharmonicity guessed from Poisson's ratio. In our test on 51 measured crystals, with r²SCAN's elastic constants, Slack's was typically off by a factor of 2.6, either way. The ground state's own program gives the stresses. Our own scripts fit the elastic constants to them, and apply the published formulas."}, "structure": {"cell": {"a": 6.603}, "sites": [["Zr", "4a", 0, 0, 0], ["Ni", "4c", 0.25, 0.25, 0.25], ["Ni", "16e", 0.624, 0.624, 0.624]], "relaxed_in": "revPBE+D3", "starting_structure": "a calculated one from the Materials Project"}, "values": {"longitudinal_sound_speed_of_a_polycrystal_in_km/s": 6.12, "shear_sound_speed_of_a_polycrystal_in_km/s": 3.41, "Debye_mean_of_the_sound_speeds_in_km/s": 3.79, "highest_sound_speed_in_any_direction_in_km/s": 6.23, "lowest_sound_speed_in_any_direction_in_km/s": 3.21, "acoustic_impedance_of_a_polycrystal_in_MRayl": 54.3, "Debye_temperature_from_the_elastic_constants_in_K": 493, "least_lattice_thermal_conductivity_at_300_K_by_Cahill's_model_in_W/(m_K)": 1.16, "lattice_thermal_conductivity_at_300_K_by_Slack's_formula_in_W/(m_K)": null}, "notes_on_the_results": {"notes": ["Sound, from the elastic constants by the DFT code's revPBE+D3: in a polycrystal 6.12 km/s lengthwise and 3.41 in shear, from a bulk modulus of 195 GPa, a shear modulus of 103 GPa and a density of 8.88 g/cm³. Its acoustic impedance is 54.3 MRayl.", "The three waves' speeds in km/s are 5.98, 3.55 and 3.55 along a. Over all directions they range from 3.21 to 6.23.", "Debye temperature: 493 K, from a mean speed of 3.79 km/s, which is over the single crystal's directions and weights the slowest waves most.", "Cahill's model gives 1.16 W/(m K) at 300 K for the conductivity that its lattice would have as a glass, which is roughly the least that it could have.", "In revPBE+D3 it is a metal, whose electrons carry and scatter heat, so Slack's estimate is left out."]}, "run_times": {"this_calculation": ["revPBE+D3 relaxation in a fixed cell for the elastic constants, 3 runs (6 atoms, 15×15×15 k-mesh, spin-polarised): from 56 s (3 steps) to 5.0 min (4 steps) on 16 vCPUs, summing to 7.8 min."]}}